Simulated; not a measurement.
{"formula": "SnGe2Si", "space_group": "I-42d", "property": "spin–orbit splittings at the band edges", "method": {"name": "r²SCAN with spin–orbit coupling", "program": "dft", "known_error": "In our tests on 11 semiconductors with no atom heavier than tellurium, r²SCAN's split-off energies were typically 5% under the measured ones (in Carrier and Wei, arXiv:cond-mat/0403409), while its gaps are usually too narrow, and its spin splittings have had only one test against measurement (Sakano et al., arXiv:1205.3005)."}, "notes": ["The bands, and so the gap, were made self-consistent with spin–orbit coupling, with no atom moved.", "Coordinates of k are in the reciprocal axes of the conventional cell."], "values": {"r²SCAN_gap_without_the_coupling_eV": 0.67, "r²SCAN_gap_with_the_coupling_eV": 0.59, "valence_top_at": "Γ", "conduction_bottom_at": "zone-boundary point k = (0.5, 0.5, 0)", "valence_split_off_energy_eV": 0.31, "valence_spin_splitting_meV": 0, "valence_spin_splitting_coefficient_α_eV_Å": 0.12, "conduction_spin_splitting_meV": 0}, "structure": {"cell": {"a": 5.837, "c": 11.575}, "sites": [["Sn", "4a", 0, 0, 0], ["Ge", "8d", 0.2837, 0.25, 0.125], ["Si", "4b", 0, 0, 0.5]], "relaxed_in": "r²SCAN", "starting_structure": "a calculated one from the Alexandria database"}, "ground_state": {"method": "r²SCAN", "program": "dft", "energy_above_hull_meV_per_atom": 38, "magnetic_order": "none"}, "notes_on_the_results": {"notes": ["Without the coupling, the valence edge at Γ has three levels within 26 meV. With it, the second pair of levels there lies 15 meV lower than the first, and the third 315 meV lower. That fits one threefold level which the crystal field has split, with a split-off energy of 307 meV, though the levels' orbitals weren't examined.", "Without the coupling, the conduction edge isn't a threefold level that lies clear of the other bands, so it gets no split-off energy.", "Spins at the valence edge: the band's two branches lie within 1 meV of each other. Near Γ they part by 2αk, with a linear coefficient α of 0.12 eV Å across [0 0 1] and next to nothing along it. The spins turn the opposite way to k as k goes round the point, in Dresselhaus's pattern. Their component along any one axis makes up at most 50% of their squared length, with each direction of k weighted by its splitting squared. By the same measure, Rashba's pattern makes up 0%.", "Spins at the conduction edge: the band's two branches lie within 1 meV of each other. At the zone-boundary point k = (0.5, 0.5, 0) the level is fourfold, or nearly, so no one linear coefficient describes it.", "The remaining notes are on the crystal's structure and ground state.", "At its size, the gap in r²SCAN is typically 20 to 40% too narrow, by our tests, and can be under half the real one."]}, "run_times": {"this_property": ["r²SCAN+SOC single point with band energies (8 atoms, 75 k-points, with a search for the band edges over many further k-points): 22 s on 16 vCPUs (AMD EPYC)."]}}